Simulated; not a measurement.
{"formula": "Ge(BF4)2", "space_group": "C2/m", "property": "spin–orbit splittings at the band edges", "method": {"name": "r²SCAN with spin–orbit coupling", "program": "dft", "known_error": "In our tests on 11 semiconductors with no atom heavier than tellurium, r²SCAN's split-off energies were typically 5% under the measured ones (in Carrier and Wei, arXiv:cond-mat/0403409), while its gaps are usually too narrow, and its spin splittings have had only one test against measurement (Sakano et al., arXiv:1205.3005)."}, "notes": ["The bands, and so the gap, were made self-consistent with spin–orbit coupling, with no atom moved.", "The crystal has an inversion, which with time reversal keeps every level twofold, so no band's spins are split.", "Coordinates of k are in the reciprocal axes of the conventional cell.", "The remaining notes are on the crystal's structure and ground state.", "The gap of a halide in r²SCAN+rVV10 is typically 25 to 35% too narrow, by our tests."], "caution": "The crystal's structure or ground state is in some doubt; see the notes after the results.", "structure": {"cell": {"a": 9.254, "b": 5.004, "c": 5.554, "beta": 110.54}, "sites": [["Ge", "2a", 0, 0, 0], ["B", "4i", 0.2027, 0, 0.69], ["F", "4i", 0.163, 0, 0.4203], ["F", "4i", 0.3619, 0, 0.8052], ["F", "8j", 0.137, 0.2237, 0.7658]], "relaxed_in": "r²SCAN+rVV10", "starting_structure": "a calculated one from the Alexandria database"}, "values": {"r²SCAN_gap_without_the_coupling_eV": 5.74, "r²SCAN_gap_with_the_coupling_eV": 5.72, "valence_top_at": "near k = (0.12, 0.46, −0.5)", "conduction_bottom_at": "zone-boundary point k = (1, 0, 0)", "valence_spin_splitting_meV": 0, "valence_spin_splitting_coefficient_α_eV_Å": 0, "conduction_spin_splitting_meV": 0, "conduction_spin_splitting_coefficient_α_eV_Å": 0}, "ground_state": {"method": "r²SCAN+rVV10", "program": "dft", "energy_above_hull_meV_per_atom": 40, "magnetic_order": "none"}, "notes_on_the_results": {"notes": ["Without the coupling, neither edge is a threefold level that lies clear of the other bands, so no split-off energy is given.", "The remaining notes are on the crystal's structure and ground state.", "The crystal's relaxation moved far from the starting structure.", "Another structure of this formula, one built by analogy with a form of SnB₂F₈, in space group C2, whose strongest bonds, judged by their lengths, form layers, lies 39 meV per atom below the crystal."]}, "run_times": {"this_property": ["r²SCAN single point, 2 runs (11 atoms): 7 s (72 k-points) and 14 s (360 k-points) on 4 vCPUs (AMD EPYC).", "r²SCAN single point with band energies, 3 runs (11 atoms, 72 k-points): from 8 s (bands at 15 k-points) to 15 s (bands at 150 k-points) on 4 vCPUs (AMD EPYC), summing to 32 s.", "r²SCAN+SOC single point with band energies (11 atoms, 72 k-points, with a search for the band edges over many further k-points): 7 s on 16 vCPUs (AMD EPYC).", "Together these used 5.4 vCPU-minutes."]}}